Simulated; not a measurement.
{"formula": "YCuGe", "space_group": "P6_3/mmc", "property": "band gap", "method": {"name": "HSE06, without phonons or spin–orbit coupling", "program": "dft", "known_error": "In our tests HSE06 closed several narrow gaps, of up to 0.3 eV, and an optical one of 0.75 eV. A zero can also be false where the real crystal has a lower symmetry."}, "caution": "The crystal's structure or ground state is in some doubt; see the notes after the results.", "structure": {"cell": {"a": 4.181, "c": 7.581}, "sites": [["Y", "2a", 0, 0, 0], ["Cu", "2c", "1/3", "2/3", 0.25], ["Ge", "2d", "1/3", "2/3", 0.75]], "relaxed_in": "r²SCAN", "starting_structure": "a calculated one from the Open Quantum Materials Database"}, "values": {"band_gap_eV": 0.0}, "ground_state": {"method": "r²SCAN", "program": "dft", "energy_above_hull_meV_per_atom": 0, "band_gap_eV": 0.0, "magnetic_order": "none"}, "notes_on_the_results": {"notes": ["The remaining notes are on the crystal's structure and ground state.", "The crystal's relaxation began in space group Pnma with 12 atoms in the primitive cell, and ended within 0.03 Å of the higher symmetry of space group P6_3/mmc.", "Learned potentials relaxed some other structures of this formula and put them higher, and DFT didn't calculate them, so one may still be lower."]}, "run_times": {"this_property": ["HSE06 single point with band energies (6 atoms, 196 k-points, bands at 3 k-points): 30 s on 16 vCPUs (Intel Xeon)."]}}